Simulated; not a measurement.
{"formula": "PtAl8", "space_group": "I4/mmm", "property": "electric field gradients and quadrupole couplings", "method": {"name": "r²SCAN", "program": "dft", "known_error": "These runs use's own PAW data, which differ from the ground state's."}, "notes": ["The gradients are for atoms at rest. Vzz is the tensor's principal value of largest size. A coupling is the size of eQVzz/h, for the isotope's tabulated quadrupole moment Q (Stone, IAEA, INDC(NDS)-0833, 2021). A site's number counts its element's sites in the structure's order.", "Spin–orbit coupling is left out, which can move the gradients at and beside Pt. In our tests it moved some heavy elements' by next to nothing, and Bi's in Bi₂Se₃ by over half.", "We haven't compared a gradient at Pt with measurement, so the known error doesn't cover it."], "caution": "Some of these results are doubtful; see the notes after them.", "values": {"sites": {"Pt": {"Vzz_1e21_V_per_m2": 1.21, "asymmetry": 0.0, "Vzz_axis": "along c"}, "Al1": {"Vzz_1e21_V_per_m2": -0.44, "asymmetry": 0.94, "isotope": "27Al", "quadrupole_coupling_size_MHz": 1.55, "highest_NQR_line_MHz": 0.413}, "Al2": {"Vzz_1e21_V_per_m2": 0.19, "asymmetry": 0.7, "isotope": "27Al", "quadrupole_coupling_size_MHz": 0.663, "highest_NQR_line_MHz": 0.184}}}, "structure": {"cell": {"a": 8.419, "c": 3.936}, "sites": [["Pt", "2a", 0, 0, 0], ["Al", "8h", 0.3377, 0.3377, 0], ["Al", "8i", 0.3299, 0, 0]], "relaxed_in": "r²SCAN", "starting_structure": "a calculated one from the Alexandria database"}, "ground_state": {"method": "r²SCAN", "program": "dft", "energy_above_hull_meV_per_atom": 94, "magnetic_order": "none"}, "notes_on_the_results": {"notes": ["At Pt, a coarser mesh of k-points changes the gradient by 11%.", "By Löwdin's projections in the DFT code, Pt's d orbitals hold 8.98 electrons, and dxy + dx²−y² − (dxz + dyz)/2 − dz² is −0.01, with z along the axis of Vzz. These counts move charge from anions to cations, so they compare only between sites with like neighbours, and to about 0.03 electron. A positive imbalance makes Vzz more positive, but uneven p orbitals, which aren't counted, often outweigh it.", "The gradient at Pt is what is left of large parts that cancel.", "At Al1 and Al2, a coarser mesh of k-points may change the gradient by up to a quarter, or by 0.04 × 10²¹ V/m² where it is small.", "Where the asymmetry is near 1, Vzz's sign and axis say little."]}, "run_times": {"this_property": ["r²SCAN single point with electric field gradients (9 atoms, 3,000 k-points): 50 s on 4 vCPUs (Intel Xeon).", "r²SCAN single point with electric field gradients on a coarser k-mesh as a check (9 atoms, 1,440 k-points): 34 s on 4 vCPUs (Intel Xeon).", "r²SCAN single point (9 atoms, 648 k-points): 19 s on 4 vCPUs (Intel Xeon).", "Together these used 6.9 vCPU-minutes."]}}